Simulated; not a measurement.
{"material": "amorphous Si₁O₁.₂₂N₀.₅₂ on InGaAs₂", "family": "amorphous insulators on silicon, germanium and other cubic channels", "design": {"channel": "InGaAs2", "host": "Si", "guest": null, "share": 0.2, "nitrogen": 0.3}, "what": "one periodic stack of amorphous Si₁O₁.₂₂N₀.₅₂ and InGaAs₂(001), with two interfaces", "formula": "Ga24In24As40N36O82Si62", "method": "A stack is periodic, with two abrupt interfaces on InGaAs₂(001), and has no native oxide, interlayer, hydrogen or fixed charge. Both of the channel's faces end in Ga and In. The insulator has just enough extra anions to take the electrons of the faces' cut bonds. The channel is an unstrained, ordered cell of eight atoms, and not a random alloy. The insulator was melted and quenched between the faces by the learned potential PET-MAD, with every mass set to 25 u, under restraints that keep the channel whole, its back bonds free of anions, the anions apart and the film unpolarised. Then r²SCAN relaxed it for up to about eight steps at one k-point, with the channel's inner planes held, and lined up the two sides by the potentials at their atoms. The insulator's edges are medians over 6 cells of the glass alone, which PET-MAD quenched and r²SCAN relaxed. They are from PBE0 with 1/ε∞ of exact exchange, in one snapshot of PET-MAD's zero-point and 300 K vibrations. The channel's edges are HSE06's at r²SCAN's lattice, with the valence edge raised as spin–orbit coupling raises r²SCAN's. The code is our DFT code, but for the channel's lattice and spin–orbit shift and the glass's ε∞, which are VASP's.", "check_against_measurements": {"summary": "This method failed its check, against internal photoemission from one group on 12 channels and photoemission from seven groups on silicon. Between channels, a change in the insulator's conduction edge over the channel's valence edge was 0.68 eV off (root mean square), where 0.5 was allowed and predicting no change gives 0.70. A change of insulator was 0.69 eV off for electrons, against 0.64, and 0.87 for holes, against 0.92. Without silica, both were about twice as far off as predicting no change. Against internal photoemission, the conduction edges of insulators other than silica lay 0.5 eV too low on silicon, on average, and 0.5 eV too high on germanium. Barriers for holes were 0.7 eV too high on average, and Al₂O₃'s and HfO₂'s on silicon 0.9 to 2.3 eV too high. Nine of the alloy channels weren't compared, SiGe among them. The channel's gap, which the barrier for electrons subtracts, is unchecked, as are the density, the permittivity and the bonds.", "properties": {}}, "caveats": ["The potential feels no long-range field, and it sets where the ions near the interface end up, and so the interface's dipole. Melting eight pairs again in r²SCAN moved their mean barriers by up to 0.7 eV, and the standard errors leave that out.", "A stack has a gap if r²SCAN gives it over 0.3 eV at its one k-point. The others are averaged in, and the mean is unsound if they are the majority.", "By our own rule, a cell is partly crystallised if its cations' strongest Bragg peak is over half a perfect crystal's. Glassy ones have 0.15 to 0.4 of it, and some lie between.", "The hybrid's gaps of these glasses can miss those of real films by about 2 eV either way. Silica's is 9.9 eV against a measured 8.9 (Afanas'ev and Stesmans, 2000)."], "this_stack": {"electron_barrier_ev": 3.483, "hole_barrier_ev": 2.573, "r2scan_gap_at_one_k_point_ev": 0.008}, "mean_of_all_stacks": {"electron_barrier_ev": 3.582, "hole_barrier_ev": 2.473, "percent_with_a_gap": 60.0}, "partly_crystallised": false, "strongest_bragg_peak_of_the_cations": 0.154, "mean_atom_of_the_channel_faces": {"bonds_to_insulator_anions": 2.062, "bonds_to_insulator_cations": 0.188, "bonds_along_the_face": 0.0, "share_with_under_four_bonds": 0.062}, "largest_force_left_ev_angstrom": 0.043, "quench_ps": 13.8, "structure_from_learned_potential": {"lattice_angstrom": [[11.782, 0.0, 0.0], [0.0, 11.782, 0.0], [0.0, 0.0, 34.591]], "sites_fractional": [["Ga", 0.0591, 0.0369, 0.4225], ["In", 0.2307, 0.2795, 0.4278], ["Ga", 0.9751, 0.5136, 0.4263], ["In", 0.2084, 0.7383, 0.4314], ["Ga", 0.4734, 0.0367, 0.4292], ["In", 0.7748, 0.2879, 0.4269], ["Ga", 0.5165, 0.5213, 0.4154], ["In", 0.7341, 0.7669, 0.4176], ["As", 0.1, 0.3923, 0.3832], ["As", 0.3751, 0.1546, 0.382], ["As", 0.1314, 0.8809, 0.3791], ["As", 0.3736, 0.6372, 0.3844], ["As", 0.6192, 0.3719, 0.3801], ["As", 0.9009, 0.1394, 0.3866], ["As", 0.5905, 0.8925, 0.3836], ["As", 0.8895, 0.6482, 0.3797], ["Ga", 0.002, 0.2537, 0.3397], ["In", 0.2643, 0.0108, 0.3399], ["Ga", 0.0109, 0.7604, 0.3386], ["In", 0.252, 0.504, 0.3409], ["Ga", 0.5042, 0.2494, 0.339], ["In", 0.7532, 0.0075, 0.3446], ["Ga", 0.4975, 0.7526, 0.3406], ["In", 0.7563, 0.5072, 0.341], ["As", 0.1151, 0.125, 0.298], ["As", 0.385, 0.375, 0.298], ["As", 0.1151, 0.625, 0.298], ["As", 0.385, 0.875, 0.298], ["As", 0.6151, 0.125, 0.298], ["As", 0.885, 0.375, 0.298], ["As", 0.6151, 0.625, 0.298], ["As", 0.885, 0.875, 0.298], ["Ga", 0.0, 0.0, 0.2554], ["In", 0.25, 0.25, 0.2554], ["Ga", 0.0, 0.5, 0.2554], ["In", 0.25, 0.75, 0.2554], ["Ga", 0.5, 0.0, 0.2554], ["In", 0.75, 0.25, 0.2554], ["Ga", 0.5, 0.5, 0.2554], ["In", 0.75, 0.75, 0.2554], ["As", 0.1151, 0.375, 0.2129], ["As", 0.385, 0.125, 0.2129], ["As", 0.1151, 0.875, 0.2129], ["As", 0.385, 0.625, 0.2129], ["As", 0.6151, 0.375, 0.2129], ["As", 0.885, 0.125, 0.2129], ["As", 0.6151, 0.875, 0.2129], ["As", 0.885, 0.625, 0.2129], ["Ga", 0.0, 0.25, 0.1703], ["In", 0.25, 0.0, 0.1703], ["Ga", 0.0, 0.75, 0.1703], ["In", 0.25, 0.5, 0.1703], ["Ga", 0.5, 0.25, 0.1703], ["In", 0.75, 0.0, 0.1703], ["Ga", 0.5, 0.75, 0.1703], ["In", 0.75, 0.5, 0.1703], ["As", 0.1151, 0.125, 0.1277], ["As", 0.385, 0.375, 0.1277], ["As", 0.1151, 0.625, 0.1277], ["As", 0.385, 0.875, 0.1277], ["As", 0.6151, 0.125, 0.1277], ["As", 0.885, 0.375, 0.1277], ["As", 0.6151, 0.625, 0.1277], ["As", 0.885, 0.875, 0.1277], ["Ga", 0.0003, 0.0038, 0.0849], ["In", 0.2559, 0.2448, 0.0848], ["Ga", 0.0013, 0.502, 0.0847], ["In", 0.256, 0.7512, 0.0825], ["Ga", 0.4995, 0.9937, 0.085], ["In", 0.7518, 0.2499, 0.0847], ["Ga", 0.5037, 0.5002, 0.0851], ["In", 0.7621, 0.7396, 0.0855], ["As", 0.1275, 0.3817, 0.043], ["As", 0.3671, 0.0994, 0.0412], ["As", 0.1222, 0.8893, 0.0412], ["As", 0.41, 0.6329, 0.0371], ["As", 0.6154, 0.3759, 0.0435], ["As", 0.8979, 0.1385, 0.0414], ["As", 0.6326, 0.8748, 0.0457], ["As", 0.8799, 0.6063, 0.0388], ["Ga", 0.0087, 0.2722, 0.9962], ["In", 0.1975, 0.0374, 0.9855], ["Ga", 0.9847, 0.7652, 0.0108], ["In", 0.2586, 0.5136, 0.0015], ["Ga", 0.4987, 0.2262, 0.0117], ["In", 0.7524, 0.0157, 0.0037], ["Ga", 0.5709, 0.7305, 0.997], ["In", 0.754, 0.4542, 0.9873], ["O", 0.3852, 0.0688, 0.9362], ["Si", 0.42, 0.0583, 0.8318], ["Si", 0.1277, 0.7239, 0.838], ["N", 0.1415, 0.8687, 0.5138], ["N", 0.3359, 0.1814, 0.8182], ["O", 0.8322, 0.1345, 0.7678], ["Si", 0.7366, 0.5642, 0.4647], ["O", 0.7776, 0.0557, 0.5272], ["Si", 0.9481, 0.1939, 0.7844], ["Si", 0.8695, 0.4618, 0.6261], ["O", 0.3178, 0.7523, 0.5567], ["O", 0.6536, 0.6163, 0.9693], ["N", 0.8721, 0.5917, 0.6508], ["Si", 0.3866, 0.2071, 0.9237], ["N", 0.8732, 0.4239, 0.7028], ["N", 0.9966, 0.7523, 0.8292], ["O", 0.3749, 0.599, 0.6334], ["N", 0.206, 0.934, 0.932], ["O", 0.486, 0.5085, 0.4661], ["O", 0.6206, 0.9283, 0.893], ["Si", 0.7084, 0.0284, 0.9025], ["O", 0.5742, 0.6272, 0.6672], ["O", 0.1007, 0.9653, 0.7101], ["N", 0.8186, 0.8997, 0.7877], ["Si", 0.9928, 0.9331, 0.6073], ["N", 0.2514, 0.2231, 0.9024], ["Si", 0.8768, 0.0827, 0.6726], ["N", 0.227, 0.093, 0.5289], ["O", 0.2679, 0.2677, 0.747], ["N", 0.965, 0.7745, 0.6831], ["O", 0.8898, 0.982, 0.5818], ["Si", 0.4421, 0.8187, 0.7192], ["O", 0.3459, 0.7915, 0.752], ["O", 0.5771, 0.708, 0.9029], ["Si", 0.6357, 0.1519, 0.4821], ["O", 0.634, 0.1432, 0.9131], ["Si", 0.605, 0.6353, 0.7134], ["O", 0.4976, 0.6294, 0.5327], ["N", 0.904, 0.8551, 0.5162], ["O", 0.4427, 0.3613, 0.7756], ["Si", 0.9452, 0.0833, 0.8615], ["O", 0.0805, 0.7377, 0.9588], ["N", 0.1654, 0.629, 0.6708], ["N", 0.7647, 0.706, 0.4729], ["Si", 0.3057, 0.8742, 0.7885], ["O", 0.9287, 0.2004, 0.6915], ["N", 0.9484, 0.2103, 0.8343], ["Si", 0.1006, 0.3673, 0.6579], ["O", 0.4066, 0.0081, 0.5612], ["Si", 0.225, 0.7463, 0.5206], ["Si", 0.0389, 0.6075, 0.4983], ["O", 0.04, 0.1045, 0.8948], ["Si", 0.6156, 0.237, 0.9491], ["Si", 0.2608, 0.5475, 0.6512], ["Si", 0.979, 0.9183, 0.6939], ["Si", 0.1576, 0.4642, 0.8225], ["O", 0.7242, 0.2625, 0.702], ["O", 0.9712, 0.7923, 0.6081], ["O", 0.7841, 0.3594, 0.635], ["O", 0.5085, 0.3493, 0.7027], ["O", 0.8824, 0.8628, 0.988], ["Si", 0.1138, 0.2038, 0.9175], ["O", 0.4153, 0.9419, 0.8049], ["N", 0.3194, 0.2584, 0.4798], ["N", 0.4715, 0.2641, 0.959], ["Si", 0.8918, 0.9886, 0.5352], ["O", 0.4961, 0.8461, 0.5238], ["Si", 0.1044, 0.9931, 0.7566], ["N", 0.5322, 0.7427, 0.5985], ["O", 0.8135, 0.0629, 0.8753], ["O", 0.176, 0.5931, 0.8359], ["O", 0.4577, 0.952, 0.719], ["O", 0.7758, 0.1306, 0.6444], ["O", 0.221, 0.5624, 0.9463], ["Si", 0.4624, 0.9788, 0.5184], ["O", 0.4219, 0.216, 0.5463], ["O", 0.5543, 0.8452, 0.9622], ["Si", 0.8878, 0.7355, 0.6404], ["N", 0.7989, 0.7421, 0.9243], ["O", 0.4169, 0.7799, 0.6739], ["O", 0.0095, 0.5495, 0.9185], ["O", 0.9836, 0.9375, 0.4526], ["O", 0.3694, 0.2371, 0.6611], ["O", 0.1116, 0.9628, 0.5851], ["Si", 0.263, 0.2642, 0.6346], ["Si", 0.1152, 0.6284, 0.9293], ["O", 0.6443, 0.1631, 0.9888], ["Si", 0.3762, 0.236, 0.7756], ["O", 0.5472, 0.2563, 0.4854], ["N", 0.3904, 0.0192, 0.4774], ["O", 0.7425, 0.6992, 0.5552], ["O", 0.3302, 0.0181, 0.8663], ["N", 0.4432, 0.2653, 0.882], ["Si", 0.2215, 0.3932, 0.7371], ["Si", 0.4556, 0.7443, 0.5529], ["O", 0.0323, 0.8848, 0.7698], ["N", 0.5524, 0.1047, 0.8375], ["Si", 0.4757, 0.6933, 0.6426], ["O", 0.5892, 0.2693, 0.6388], ["N", 0.685, 0.513, 0.51], ["Si", 0.128, 0.994, 0.5389], ["O", 0.2967, 0.7267, 0.4814], ["N", 0.6946, 0.3511, 0.9398], ["O", 0.1399, 0.637, 0.5296], ["O", 0.7562, 0.215, 0.4793], ["O", 0.1384, 0.731, 0.8936], ["Si", 0.6741, 0.7846, 0.5907], ["N", 0.6664, 0.3253, 0.8581], ["O", 0.9841, 0.981, 0.8348], ["O", 0.7406, 0.622, 0.7175], ["O", 0.5609, 0.7549, 0.7296], ["Si", 0.7882, 0.5545, 0.5436], ["N", 0.1099, 0.1834, 0.9664], ["N", 0.9712, 0.9919, 0.6506], ["Si", 0.855, 0.8554, 0.9411], ["Si", 0.1014, 0.8429, 0.9244], ["Si", 0.6918, 0.654, 0.9227], ["O", 0.8243, 0.4911, 0.5822], ["O", 0.2344, 0.7994, 0.8202], ["Si", 0.331, 0.1254, 0.561], ["N", 0.9249, 0.3892, 0.9708], ["O", 0.6745, 0.9057, 0.5702], ["N", 0.9358, 0.3211, 0.7595], ["O", 0.0558, 0.4953, 0.4718], ["O", 0.7572, 0.775, 0.6284], ["N", 0.0417, 0.7157, 0.4647], ["O", 0.2516, 0.3817, 0.8416], ["Si", 0.9452, 0.8691, 0.8075], ["Si", 0.8527, 0.5636, 0.7005], ["O", 0.7772, 0.9805, 0.9418], ["O", 0.4627, 0.4136, 0.5291], ["Si", 0.5704, 0.2256, 0.8606], ["O", 0.5844, 0.0552, 0.5171], ["Si", 0.4999, 0.2439, 0.6735], ["O", 0.5411, 0.5383, 0.7383], ["O", 0.9982, 0.4119, 0.6306], ["O", 0.0091, 0.0503, 0.5233], ["Si", 0.8518, 0.2876, 0.7182], ["Si", 0.0213, 0.8467, 0.4845], ["N", 0.1772, 0.1126, 0.4454], ["Si", 0.0533, 0.664, 0.6951], ["Si", 0.5347, 0.0595, 0.73], ["Si", 0.6755, 0.0495, 0.5623], ["N", 0.2312, 0.4138, 0.6376], ["O", 0.1361, 0.2353, 0.6507], ["N", 0.9061, 0.61, 0.5219], ["Si", 0.7174, 0.4002, 0.894], ["N", 0.1084, 0.3961, 0.7063], ["O", 0.7113, 0.5376, 0.8987], ["O", 0.9756, 0.892, 0.9193], ["N", 0.0472, 0.3242, 0.9017], ["O", 0.3295, 0.4692, 0.7209], ["O", 0.8675, 0.4003, 0.8866], ["Si", 0.7901, 0.0004, 0.7559], ["O", 0.028, 0.4258, 0.8313], ["N", 0.9799, 0.5867, 0.7278], ["Si", 0.3133, 0.266, 0.8586], ["O", 0.4591, 0.145, 0.7557], ["O", 0.055, 0.1171, 0.7689], ["O", 0.2323, 0.9794, 0.7711], ["N", 0.8576, 0.9857, 0.7103], ["Si", 0.9643, 0.4188, 0.926], ["O", 0.8296, 0.4681, 0.4478], ["Si", 0.9919, 0.4355, 0.733], ["Si", 0.5323, 0.5165, 0.5095], ["Si", 0.4322, 0.2935, 0.5078], ["Si", 0.2735, 0.116, 0.4818], ["Si", 0.3305, 0.9663, 0.9092], ["Si", 0.8313, 0.7362, 0.5141], ["Si", 0.7184, 0.2534, 0.654], ["Si", 0.4592, 0.4304, 0.7355], ["O", 0.6172, 0.0832, 0.4421], ["O", 0.6554, 0.0232, 0.7462], ["O", 0.4099, 0.8549, 0.9061], ["O", 0.6566, 0.59, 0.4263], ["O", 0.1626, 0.4549, 0.7746], ["O", 0.5442, 0.1244, 0.6889], ["Si", 0.9708, 0.3321, 0.8594], ["O", 0.2752, 0.1814, 0.5985], ["Si", 0.5423, 0.8347, 0.9157]]}, "structure_after_r2scan": {"lattice_angstrom": [[11.782, 0.0, 0.0], [0.0, 11.782, 0.0], [0.0, 0.0, 34.591]], "sites_fractional": [["Ga", 0.0491, 0.0266, 0.4242], ["In", 0.2219, 0.2686, 0.4293], ["Ga", 0.9668, 0.508, 0.4281], ["In", 0.2018, 0.7282, 0.4326], ["Ga", 0.4621, 0.0255, 0.4299], ["In", 0.7704, 0.2819, 0.4286], ["Ga", 0.5081, 0.5128, 0.4163], ["In", 0.7264, 0.7582, 0.419], ["As", 0.0954, 0.3878, 0.3847], ["As", 0.3698, 0.15, 0.3829], ["As", 0.1259, 0.8743, 0.3808], ["As", 0.3686, 0.6335, 0.3853], ["As", 0.6142, 0.3651, 0.3813], ["As", 0.8956, 0.1352, 0.3876], ["As", 0.5847, 0.8863, 0.3844], ["As", 0.8835, 0.6431, 0.3808], ["Ga", 0.9988, 0.2504, 0.3404], ["In", 0.2582, 0.0052, 0.3407], ["Ga", 0.0062, 0.7558, 0.3392], ["In", 0.2475, 0.4994, 0.3415], ["Ga", 0.4994, 0.2454, 0.3393], ["In", 0.7486, 0.0033, 0.3453], ["Ga", 0.4937, 0.7483, 0.3407], ["In", 0.751, 0.5016, 0.3417], ["As", 0.1151, 0.125, 0.298], ["As", 0.385, 0.375, 0.298], ["As", 0.1151, 0.625, 0.298], ["As", 0.385, 0.875, 0.298], ["As", 0.6151, 0.125, 0.298], ["As", 0.885, 0.375, 0.298], ["As", 0.6151, 0.625, 0.298], ["As", 0.885, 0.875, 0.298], ["Ga", 0.0, 0.0, 0.2554], ["In", 0.25, 0.25, 0.2554], ["Ga", 0.0, 0.5, 0.2554], ["In", 0.25, 0.75, 0.2554], ["Ga", 0.5, 0.0, 0.2554], ["In", 0.75, 0.25, 0.2554], ["Ga", 0.5, 0.5, 0.2554], ["In", 0.75, 0.75, 0.2554], ["As", 0.1151, 0.375, 0.2129], ["As", 0.385, 0.125, 0.2129], ["As", 0.1151, 0.875, 0.2129], ["As", 0.385, 0.625, 0.2129], ["As", 0.6151, 0.375, 0.2129], ["As", 0.885, 0.125, 0.2129], ["As", 0.6151, 0.875, 0.2129], ["As", 0.885, 0.625, 0.2129], ["Ga", 0.0, 0.25, 0.1703], ["In", 0.25, 0.0, 0.1703], ["Ga", 0.0, 0.75, 0.1703], ["In", 0.25, 0.5, 0.1703], ["Ga", 0.5, 0.25, 0.1703], ["In", 0.75, 0.0, 0.1703], ["Ga", 0.5, 0.75, 0.1703], ["In", 0.75, 0.5, 0.1703], ["As", 0.1151, 0.125, 0.1277], ["As", 0.385, 0.375, 0.1277], ["As", 0.1151, 0.625, 0.1277], ["As", 0.385, 0.875, 0.1277], ["As", 0.6151, 0.125, 0.1277], ["As", 0.885, 0.375, 0.1277], ["As", 0.6151, 0.625, 0.1277], ["As", 0.885, 0.875, 0.1277], ["Ga", 0.9994, 0.0023, 0.0854], ["In", 0.2548, 0.2443, 0.0849], ["Ga", 0.0003, 0.5011, 0.0848], ["In", 0.2552, 0.7499, 0.0828], ["Ga", 0.4989, 0.9931, 0.0855], ["In", 0.7503, 0.25, 0.0851], ["Ga", 0.5013, 0.5002, 0.0854], ["In", 0.7623, 0.7385, 0.0857], ["As", 0.121, 0.3762, 0.043], ["As", 0.3591, 0.0909, 0.0422], ["As", 0.1161, 0.8823, 0.0417], ["As", 0.4036, 0.6289, 0.0375], ["As", 0.6072, 0.3701, 0.0442], ["As", 0.8925, 0.1333, 0.0422], ["As", 0.6262, 0.8689, 0.0465], ["As", 0.873, 0.5985, 0.0391], ["Ga", 0.9994, 0.2652, 0.9974], ["In", 0.1874, 0.028, 0.9869], ["Ga", 0.9766, 0.7572, 0.0122], ["In", 0.2539, 0.5055, 0.0018], ["Ga", 0.4898, 0.2184, 0.0134], ["In", 0.7452, 0.0096, 0.0057], ["Ga", 0.5633, 0.7223, 0.9985], ["In", 0.742, 0.4445, 0.9879], ["O", 0.3707, 0.0559, 0.9381], ["Si", 0.4023, 0.0439, 0.8333], ["Si", 0.1119, 0.7098, 0.8398], ["N", 0.1325, 0.8568, 0.5154], ["N", 0.3174, 0.1658, 0.8203], ["O", 0.8156, 0.1157, 0.7715], ["Si", 0.7259, 0.5556, 0.4659], ["O", 0.7696, 0.0403, 0.5279], ["Si", 0.9317, 0.1784, 0.786], ["Si", 0.853, 0.4462, 0.6278], ["O", 0.3068, 0.7405, 0.5583], ["O", 0.6427, 0.6052, 0.9708], ["N", 0.8576, 0.5768, 0.6526], ["Si", 0.3737, 0.1935, 0.9253], ["N", 0.8566, 0.4083, 0.7041], ["N", 0.9792, 0.7379, 0.8313], ["O", 0.3592, 0.5836, 0.6337], ["N", 0.1924, 0.921, 0.9339], ["O", 0.4764, 0.4937, 0.467], ["O", 0.607, 0.9165, 0.8944], ["Si", 0.6944, 0.0161, 0.9045], ["O", 0.5568, 0.6095, 0.6688], ["O", 0.0823, 0.9486, 0.712], ["N", 0.801, 0.8814, 0.7894], ["Si", 0.9792, 0.9173, 0.6091], ["N", 0.2385, 0.2109, 0.9043], ["Si", 0.8582, 0.066, 0.674], ["N", 0.2173, 0.0801, 0.5316], ["O", 0.2495, 0.2504, 0.7492], ["N", 0.948, 0.7581, 0.685], ["O", 0.8774, 0.9685, 0.5833], ["Si", 0.4252, 0.8007, 0.7207], ["O", 0.329, 0.775, 0.7538], ["O", 0.5638, 0.6959, 0.9049], ["Si", 0.6246, 0.1436, 0.4823], ["O", 0.6202, 0.1312, 0.9146], ["Si", 0.588, 0.6175, 0.7151], ["O", 0.4867, 0.6166, 0.5339], ["N", 0.8968, 0.8418, 0.5185], ["O", 0.4264, 0.3427, 0.7781], ["Si", 0.9308, 0.0709, 0.8635], ["O", 0.0678, 0.726, 0.9597], ["N", 0.1485, 0.6109, 0.6713], ["N", 0.7565, 0.6967, 0.4745], ["Si", 0.2897, 0.8587, 0.79], ["O", 0.9111, 0.1834, 0.6927], ["N", 0.9335, 0.1966, 0.836], ["Si", 0.0844, 0.3505, 0.6589], ["O", 0.399, 0.9952, 0.5625], ["Si", 0.2145, 0.7335, 0.522], ["Si", 0.029, 0.5947, 0.5003], ["O", 0.0264, 0.092, 0.8965], ["Si", 0.6033, 0.2255, 0.9504], ["Si", 0.2426, 0.5322, 0.6499], ["Si", 0.9608, 0.9018, 0.6957], ["Si", 0.1413, 0.4497, 0.8235], ["O", 0.7077, 0.245, 0.7038], ["O", 0.9572, 0.7772, 0.6099], ["O", 0.7657, 0.3445, 0.6369], ["O", 0.4955, 0.3309, 0.7059], ["O", 0.8736, 0.855, 0.9897], ["Si", 0.1006, 0.1913, 0.9191], ["O", 0.3987, 0.9269, 0.8068], ["N", 0.3064, 0.2481, 0.4827], ["N", 0.4594, 0.2512, 0.9601], ["Si", 0.8849, 0.9748, 0.5368], ["O", 0.4861, 0.833, 0.5249], ["Si", 0.0876, 0.9778, 0.7581], ["N", 0.5187, 0.7291, 0.6002], ["O", 0.7993, 0.0517, 0.8774], ["O", 0.1586, 0.5788, 0.837], ["O", 0.4417, 0.9339, 0.7211], ["O", 0.7568, 0.1142, 0.6459], ["O", 0.2086, 0.5522, 0.9466], ["Si", 0.45, 0.965, 0.5192], ["O", 0.4097, 0.2056, 0.5489], ["O", 0.5433, 0.8357, 0.9637], ["Si", 0.8728, 0.7208, 0.6421], ["N", 0.7856, 0.7321, 0.9265], ["O", 0.3998, 0.7622, 0.6755], ["O", 0.9965, 0.5377, 0.9193], ["O", 0.9736, 0.9268, 0.4546], ["O", 0.3503, 0.2247, 0.6658], ["O", 0.0986, 0.9476, 0.5873], ["Si", 0.248, 0.2471, 0.6367], ["Si", 0.1017, 0.6169, 0.9302], ["O", 0.6344, 0.1548, 0.9905], ["Si", 0.3579, 0.219, 0.7773], ["O", 0.5343, 0.2438, 0.4878], ["N", 0.3798, 0.0096, 0.4789], ["O", 0.7312, 0.6874, 0.5573], ["O", 0.3155, 0.0034, 0.8683], ["N", 0.4294, 0.2508, 0.883], ["Si", 0.2049, 0.376, 0.7383], ["Si", 0.444, 0.7308, 0.554], ["O", 0.014, 0.8707, 0.7721], ["N", 0.5351, 0.0917, 0.8398], ["Si", 0.4598, 0.677, 0.644], ["O", 0.5705, 0.2517, 0.6412], ["N", 0.6744, 0.5022, 0.511], ["Si", 0.1185, 0.9804, 0.5412], ["O", 0.2875, 0.7132, 0.4833], ["N", 0.6822, 0.3393, 0.9409], ["O", 0.1299, 0.6246, 0.5316], ["O", 0.7455, 0.2049, 0.4807], ["O", 0.1231, 0.7195, 0.8942], ["Si", 0.6608, 0.7692, 0.5924], ["N", 0.6513, 0.3147, 0.8593], ["O", 0.966, 0.9662, 0.8372], ["O", 0.7239, 0.6053, 0.7191], ["O", 0.5438, 0.7371, 0.7314], ["Si", 0.7773, 0.5407, 0.5449], ["N", 0.098, 0.1724, 0.9679], ["N", 0.952, 0.9744, 0.6524], ["Si", 0.8423, 0.8453, 0.9432], ["Si", 0.0874, 0.8314, 0.9257], ["Si", 0.6795, 0.6431, 0.9243], ["O", 0.808, 0.4763, 0.5839], ["O", 0.2176, 0.7856, 0.822], ["Si", 0.3221, 0.1117, 0.5632], ["N", 0.9121, 0.3801, 0.9721], ["O", 0.6602, 0.892, 0.572], ["N", 0.9187, 0.3036, 0.7603], ["O", 0.0441, 0.4821, 0.474], ["O", 0.7429, 0.7632, 0.6303], ["N", 0.0329, 0.7029, 0.4666], ["O", 0.2355, 0.3679, 0.843], ["Si", 0.9286, 0.855, 0.8099], ["Si", 0.8368, 0.548, 0.7023], ["O", 0.7633, 0.9696, 0.9437], ["O", 0.4529, 0.4025, 0.5312], ["Si", 0.5568, 0.2138, 0.8617], ["O", 0.5745, 0.042, 0.5189], ["Si", 0.4822, 0.2271, 0.6762], ["O", 0.5249, 0.5209, 0.7405], ["O", 0.9809, 0.3945, 0.6322], ["O", 0.0003, 0.0393, 0.5258], ["Si", 0.8357, 0.2726, 0.719], ["Si", 0.0127, 0.8344, 0.4857], ["N", 0.1647, 0.1043, 0.448], ["Si", 0.0366, 0.646, 0.6957], ["Si", 0.517, 0.0421, 0.7323], ["Si", 0.6652, 0.0279, 0.5599], ["N", 0.2149, 0.3965, 0.6383], ["O", 0.1198, 0.2181, 0.6516], ["N", 0.8959, 0.5981, 0.5245], ["Si", 0.704, 0.3895, 0.8952], ["N", 0.0923, 0.3785, 0.7075], ["O", 0.6991, 0.5265, 0.9004], ["O", 0.9622, 0.881, 0.9207], ["N", 0.033, 0.311, 0.9031], ["O", 0.3143, 0.4509, 0.7234], ["O", 0.8535, 0.3871, 0.8881], ["Si", 0.7727, 0.9852, 0.7579], ["O", 0.0119, 0.4121, 0.8327], ["N", 0.9651, 0.5696, 0.7292], ["Si", 0.2977, 0.2527, 0.8601], ["O", 0.4403, 0.126, 0.7583], ["O", 0.0388, 0.1011, 0.771], ["O", 0.2153, 0.9631, 0.7729], ["N", 0.8397, 0.9702, 0.7124], ["Si", 0.9516, 0.407, 0.9271], ["O", 0.8196, 0.4605, 0.4491], ["Si", 0.9758, 0.4188, 0.7342], ["Si", 0.5219, 0.5039, 0.5103], ["Si", 0.4196, 0.2828, 0.5102], ["Si", 0.2617, 0.1056, 0.484], ["Si", 0.3166, 0.9523, 0.9112], ["Si", 0.8226, 0.7238, 0.5157], ["Si", 0.7005, 0.2379, 0.6557], ["Si", 0.4433, 0.4127, 0.738], ["O", 0.6057, 0.0712, 0.4438], ["O", 0.6376, 0.0072, 0.7492], ["O", 0.3967, 0.8416, 0.9084], ["O", 0.6453, 0.5844, 0.4281], ["O", 0.1454, 0.4381, 0.7758], ["O", 0.5265, 0.1069, 0.6913], ["Si", 0.9562, 0.3184, 0.8609], ["O", 0.2697, 0.1594, 0.6025], ["Si", 0.5295, 0.8228, 0.9174]]}, "definitions": "The barrier for holes is the channel's valence edge less the insulator's, and that for electrons is the insulator's conduction edge less the channel's. By our own rule, the glass's valence edge passes over one filled level for every 20 anions, which in oxides usually puts it 0.2 to 0.7 eV under the highest, and with nitrogen can put it further. Its conduction edge passes over up to as many empty levels that are spread over fewer than ten atoms.", "run_times": ["r²SCAN and HSE06 on the channel's crystal in our DFT code (8 atoms): 279 s on 16 vCPUs (AMD EPYC).", "melt, quench and vibrations of the glass with PET-MAD, 6 runs (118 atoms): 2,823 to 2,901 s each on 4 vCPUs (AMD EPYC).", "r²SCAN relaxation of the glass in our DFT code, 6 runs (118 atoms): 81 to 374 s each on 16 vCPUs (AMD EPYC, Intel Xeon).", "levels of the glass in our DFT code, once with HSE06 and twice with dielectric-dependent PBE0, 6 runs (118 atoms): 159 to 203 s each on 16 vCPUs (AMD EPYC).", "melt and quench of the insulator on the channel with PET-MAD, 10 runs (268 atoms): 665 to 4,477 s each on 16 vCPUs (AMD EPYC, Intel Xeon).", "r²SCAN relaxation of the stack in our DFT code, 10 runs (268 atoms): 229 to 863 s each on 16 vCPUs (AMD EPYC, Intel Xeon)."]}